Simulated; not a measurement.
{"material": "amorphous SiO₂/largely crystalline HfO₂ with an oxide layer of 50% Mo and 50% Pm", "family": "dipole layers between amorphous silica and largely crystalline hafnia", "design": {"dopant": "Mo", "codopant": "Pm", "share": 50}, "added_cations_1e14_per_cm2": {"Mo": 3.63, "Pm": 3.63}, "method": "Learned potentials made this structure. NEP89 quenched the two films, and PET-MAD relaxed them, and then, with every mass set to 25 u, melted the middle of the stack at 5000 K, held it at 3200 K for 4.5 ps, cooled it to 1400 K in 9 ps and then to 100 K, and relaxed it. r²SCAN in our DFT code at 500 eV (PAW, Γ point, dipole correction) then relaxed it for up to 12 steps, towards 0.12 eV/Å. Atoms tagged 0 stayed where the potentials put them, and those tagged 2 moved as one body. The undoped stacks' and crystalline oxides' values were calculated beforehand in our DFT code, with the same PAW files. A threshold shift is the vacuum step of a blank, which is the same stack with a layer of HfO₂, less this stack's. The learned potential is poor for open 4f shells, so it melted La in place of Pm, and only the DFT relaxation tells the two apart. There Pm is trivalent, with its 4f electrons held in the core, so their levels are left out of the gap.", "check_against_measurements": "This method missed its check: for six elements, differences between mean shifts were 0.32 V off, where 0.25 was allowed and predicting no change gives 0.44. That supports a large change's direction, and not its size. The other quantities are unchecked. No measured shift was compared for Mo. No measured shift was compared for Pm.", "limits": "There is no silicon channel, gate metal or fixed charge, and the layer was put at the interface by hand. The potentials have no explicit long-range electrostatics. PET-MAD's energies favour large dipoles more than r²SCAN's do, so it probably exaggerates differences between layers. The slab's free faces can set its gap. The melt's height is fixed by an assumed volume for each oxide, which the added thickness mostly repeats.", "note": "This is one small glass. Its step scatters from glass to glass by 0.6 to 1.2 V, depending on the layer, so only the mean of many is a prediction. A state's shares are as our DFT code divides it among the atoms, and another division would give other shares.", "caution": "Some of these results are doubtful; see the notes after them.", "zero_of_the_shifts": "The blank only adds HfO₂ to HfO₂, which should shift nothing, yet its vacuum step lies 0.26 ± 0.05 V from that of the stack with no layer, for an unknown cause. So the zero of these shifts is unsure by about that much, and those from the blank were mostly more negative than the measured ones.", "threshold_shift_of_all_cells_V": {"mean": -0.366, "standard_error": 0.074, "cells": 124, "mean_from_the_stack_with_no_layer": -0.095}, "r2SCAN": {"vacuum_step_hafnia_less_silica_eV": -2.483, "slab_gap_eV": 1.801, "highest_filled_state_shares": {"O": 0.95, "Si": 0.03, "Hf": 0.0, "Pm": 0.01, "Mo": 0.0}, "lowest_empty_state_shares": {"O": 0.39, "Si": 0.0, "Hf": 0.03, "Pm": 0.01, "Mo": 0.57}, "threshold_shift_V": 0.934, "largest_force_left_eV_per_angstrom": 0.585, "dopants": {"Mo": {"effective_coordination_number": 3.93, "oxygen_bond_angstrom": 1.786, "share_of_its_oxygens_on_Si": 0.06, "share_of_its_oxygens_on_Hf": 0.5}, "Pm": {"effective_coordination_number": 5.35, "oxygen_bond_angstrom": 2.348, "share_of_its_oxygens_on_Si": 0.09, "share_of_its_oxygens_on_Hf": 0.68}}, "Si_O_Si_bridges": 45, "oxygens_on_one_Si": 6, "O_O_bonds": 0}, "structure_from_the_learned_potentials": {"cell_angstrom": [10.5, 10.5, 30.0], "elements": "O O Si O O O O O O O Si O O O Si Si O O Si Si O O Si Si O O Si O Si Si O Si Si Si Si Si O Si Si O Si O Si O O O O O Si O O O O O O Si O O O O O O O Si O O Si O O O O O Hf O O Hf O O O O O Hf Hf Hf O Hf O O O O Hf O O O Hf O O Hf Hf O O O O O O O Hf O O O Hf Hf Hf O O O O O O O O Hf O O O Hf Hf Hf O Hf O Hf O O Hf O O O O Hf Hf Hf O O O Pm Pm O Pm O O O Mo O O Pm O O O Mo Mo O O O O O Mo O O O", "tags": "01011101001011010000100101111100011100000000010100001111011111011111100021121221221111222221221111221121121221112112212122112112122221121122122111111111111111111111111111", "positions_angstrom": [[8.918, 8.432, 8.319], [0.742, 0.494, 10.979], [9.775, 1.052, 7.086], [8.03, 10.297, 10.042], [9.796, 8.463, 10.898], [5.572, 0.515, 10.983], [4.837, 8.443, 7.917], [0.89, 9.398, 12.861], [6.283, 1.078, 8.533], [0.777, 1.049, 6.498], [6.655, 8.146, 11.968], [5.702, 6.305, 5.489], [9.987, 2.79, 10.68], [4.584, 6.561, 9.844], [7.134, 6.383, 6.361], [0.78, 2.949, 13.903], [3.78, 4.45, 5.234], [2.109, 9.531, 5.373], [1.842, 8.138, 6.215], [5.511, 2.351, 7.887], [7.486, 9.204, 12.838], [2.535, 3.349, 7.188], [4.111, 5.93, 5.885], [8.536, 3.467, 10.393], [6.579, 3.515, 7.665], [1.159, 6.828, 11.748], [0.298, 1.607, 9.927], [4.3, 2.372, 13.629], [0.148, 8.018, 12.215], [8.55, 8.754, 9.887], [4.159, 5.885, 7.508], [8.142, 3.76, 7.387], [2.794, 3.078, 8.757], [1.625, 0.287, 12.331], [3.993, 5.236, 10.638], [1.858, 5.752, 12.793], [8.94, 2.442, 6.786], [2.239, 0.499, 6.071], [9.228, 8.556, 6.729], [8.087, 7.658, 5.959], [5.133, 6.892, 8.352], [8.111, 5.044, 6.362], [3.501, 2.99, 5.923], [4.367, 2.756, 8.956], [4.866, 2.257, 6.413], [1.11, 4.302, 12.998], [2.849, 6.98, 5.566], [5.422, 4.538, 11.077], [3.508, 9.333, 8.247], [3.264, 0.193, 7.353], [6.653, 6.576, 7.903], [2.259, 8.384, 7.784], [7.274, 7.919, 10.437], [9.968, 7.393, 13.54], [6.687, 1.727, 14.904], [4.373, 9.935, 11.197], [0.204, 7.961, 6.271], [2.875, 4.431, 9.741], [7.437, 2.285, 10.544], [6.573, 6.596, 12.499], [5.083, 8.624, 11.798], [3.201, 10.48, 12.156], [8.663, 4.085, 8.898], [6.836, 0.872, 10.046], [3.574, 9.702, 9.794], [8.061, 4.63, 11.407], [6.623, 5.051, 12.053], [1.691, 2.109, 9.307], [1.981, 6.499, 14.238], [9.102, 10.183, 6.476], [2.8, 1.732, 5.141], [9.939, 0.973, 8.705], [10.228, 7.978, 24.433], [4.956, 10.449, 21.179], [4.1, 0.003, 16.48], [6.728, 2.731, 24.435], [10.307, 1.687, 19.884], [1.481, 4.024, 24.807], [3.228, 1.255, 23.046], [8.199, 7.964, 20.648], [10.226, 9.23, 22.849], [3.228, 2.729, 24.433], [6.946, 9.704, 20.296], [3.666, 8.615, 20.753], [3.14, 9.341, 19.011], [1.812, 3.874, 17.249], [8.478, 1.585, 24.859], [3.228, 6.506, 23.047], [6.729, 6.505, 23.047], [8.476, 9.274, 24.807], [8.478, 5.393, 23.334], [4.83, 3.01, 20.741], [10.229, 6.508, 23.043], [1.477, 1.583, 24.857], [0.531, 7.438, 15.25], [0.207, 3.709, 18.352], [1.198, 0.606, 15.617], [10.305, 10.279, 20.303], [3.228, 7.98, 24.434], [4.978, 1.583, 24.859], [1.865, 3.133, 20.697], [8.72, 9.89, 18.934], [10.227, 1.257, 23.047], [0.628, 8.277, 20.021], [3.075, 6.837, 19.867], [4.979, 6.833, 24.859], [1.767, 7.717, 18.294], [6.727, 9.229, 22.851], [10.227, 3.98, 22.853], [8.464, 0.186, 21.302], [9.968, 6.913, 20.862], [8.808, 9.15, 17.009], [6.729, 7.978, 24.434], [8.514, 5.517, 21.334], [1.129, 5.484, 21.147], [4.974, 4.024, 24.808], [8.474, 4.025, 24.809], [1.406, 3.336, 15.411], [6.728, 1.256, 23.047], [6.694, 1.18, 19.543], [8.48, 6.833, 24.859], [4.978, 0.143, 23.334], [2.069, 8.688, 16.494], [1.637, 0.022, 21.206], [3.228, 3.98, 22.849], [3.193, 4.75, 20.603], [6.666, 2.429, 21.07], [1.477, 0.144, 23.332], [5.566, 8.078, 20.57], [4.978, 5.394, 23.335], [4.977, 9.274, 24.807], [8.476, 0.144, 23.334], [6.728, 3.978, 22.851], [8.302, 3.229, 20.351], [6.73, 6.405, 20.691], [1.476, 9.274, 24.805], [2.497, 1.791, 17.679], [10.086, 5.681, 15.973], [3.228, 9.228, 22.85], [10.228, 2.729, 24.435], [10.419, 3.631, 20.434], [1.477, 5.394, 23.335], [1.477, 6.833, 24.859], [3.39, 4.161, 18.71], [6.52, 5.705, 18.946], [4.886, 5.56, 17.473], [8.66, 0.374, 14.091], [7.874, 7.156, 17.027], [8.555, 2.02, 18.13], [3.308, 5.535, 12.075], [6.862, 9.396, 15.775], [8.11, 4.354, 17.233], [9.016, 5.838, 17.396], [2.102, 5.951, 17.336], [0.746, 10.266, 18.206], [3.256, 1.429, 20.014], [10.356, 7.71, 17.442], [6.48, 4.24, 13.482], [9.691, 5.859, 19.146], [5.571, 3.017, 14.511], [2.024, 0.102, 16.966], [6.113, 9.355, 18.364], [4.901, 3.808, 16.005], [4.712, 7.71, 16.509], [9.864, 9.132, 15.362], [9.761, 2.428, 13.998], [5.399, 9.296, 16.749], [8.692, 0.596, 16.505], [1.551, 1.64, 13.204], [4.983, 5.519, 21.296]]}, "structure_after_r2SCAN": {"cell_angstrom": [10.5, 10.5, 30.0], "elements": "O O Si O O O O O O O Si O O O Si Si O O Si Si O O Si Si O O Si O Si Si O Si Si Si Si Si O Si Si O Si O Si O O O O O Si O O O O O O Si O O O O O O O Si O O Si O O O O O Hf O O Hf O O O O O Hf Hf Hf O Hf O O O O Hf O O O Hf O O Hf Hf O O O O O O O Hf O O O Hf Hf Hf O O O O O O O O Hf O O O Hf Hf Hf O Hf O Hf O O Hf O O O O Hf Hf Hf O O O Pm Pm O Pm O O O Mo O O Pm O O O Mo Mo O O O O O Mo O O O", "tags": "01011101001011010000100101111100011100000000010100001111011111011111100021121221221111222221221111221121121221112112212122112112122221121122122111111111111111111111111111", "positions_angstrom": [[8.918, 8.432, 8.319], [0.736, 0.395, 10.931], [9.775, 1.052, 7.086], [7.98, 10.259, 10.043], [9.762, 8.378, 10.764], [5.526, 0.469, 10.975], [4.837, 8.443, 7.917], [0.792, 9.155, 12.758], [6.283, 1.078, 8.533], [0.777, 1.049, 6.498], [6.602, 8.06, 11.882], [5.702, 6.305, 5.489], [9.981, 2.739, 10.669], [4.545, 6.565, 9.843], [7.134, 6.383, 6.361], [0.562, 2.681, 13.667], [3.78, 4.45, 5.234], [2.109, 9.531, 5.373], [1.842, 8.138, 6.215], [5.511, 2.351, 7.887], [7.47, 9.112, 12.693], [2.535, 3.349, 7.188], [4.111, 5.93, 5.885], [8.536, 3.425, 10.377], [6.579, 3.515, 7.665], [1.029, 6.594, 11.613], [0.314, 1.566, 9.923], [4.169, 2.426, 12.828], [0.049, 7.82, 12.048], [8.481, 8.72, 9.843], [4.159, 5.885, 7.508], [8.142, 3.76, 7.387], [2.794, 3.078, 8.757], [1.548, 0.056, 12.291], [3.948, 5.237, 10.635], [1.681, 5.507, 12.674], [8.94, 2.442, 6.786], [2.239, 0.499, 6.071], [9.228, 8.556, 6.729], [8.087, 7.658, 5.959], [5.133, 6.892, 8.352], [8.111, 5.044, 6.362], [3.501, 2.99, 5.923], [4.367, 2.756, 8.956], [4.866, 2.257, 6.413], [1.039, 3.99, 12.766], [2.849, 6.98, 5.566], [5.387, 4.539, 11.038], [3.508, 9.333, 8.247], [3.264, 0.193, 7.353], [6.653, 6.576, 7.903], [2.259, 8.384, 7.784], [7.206, 7.852, 10.352], [9.658, 7.141, 13.207], [6.448, 1.276, 13.945], [4.338, 9.874, 11.193], [0.204, 7.961, 6.271], [2.846, 4.437, 9.723], [7.417, 2.256, 10.553], [6.544, 6.538, 12.475], [5.042, 8.55, 11.767], [3.14, 10.289, 12.188], [8.663, 4.085, 8.898], [6.799, 0.85, 10.049], [3.54, 9.69, 9.793], [8.05, 4.591, 11.39], [6.605, 5.004, 12.006], [1.704, 2.1, 9.331], [1.489, 6.142, 14.172], [9.102, 10.183, 6.476], [2.8, 1.732, 5.141], [9.939, 0.973, 8.705], [9.184, 7.384, 24.063], [3.916, 9.901, 20.821], [3.094, -0.64, 16.115], [5.684, 2.137, 24.065], [9.185, 1.194, 19.566], [0.437, 3.43, 24.437], [2.184, 0.661, 22.676], [7.185, 7.384, 20.197], [9.182, 8.636, 22.479], [2.184, 2.135, 24.063], [5.957, 9.133, 19.862], [2.694, 8.065, 20.417], [2.137, 8.867, 18.741], [0.91, 3.352, 17.104], [7.434, 0.991, 24.49], [2.184, 5.912, 22.678], [5.685, 5.911, 22.677], [7.432, 8.68, 24.437], [7.434, 4.799, 22.964], [3.764, 2.443, 20.32], [9.185, 5.914, 22.674], [0.433, 0.989, 24.488], [-0.189, 6.884, 15.038], [-0.909, 3.035, 17.839], [0.23, 0.166, 15.382], [9.261, 9.772, 19.934], [2.184, 7.386, 24.064], [3.934, 0.989, 24.489], [0.887, 2.702, 19.924], [7.723, 9.371, 18.531], [9.183, 0.663, 22.677], [-0.403, 7.762, 19.753], [2.015, 6.324, 19.591], [3.935, 6.239, 24.489], [0.725, 7.181, 18.056], [5.683, 8.635, 22.481], [9.183, 3.386, 22.483], [7.426, -0.406, 20.934], [8.942, 6.351, 20.507], [7.768, 8.596, 16.577], [5.685, 7.384, 24.064], [7.475, 4.964, 20.971], [0.1, 4.903, 20.804], [3.93, 3.43, 24.438], [7.43, 3.431, 24.439], [1.044, 3.064, 15.223], [5.684, 0.662, 22.677], [5.701, 0.624, 19.161], [7.436, 6.239, 24.49], [3.934, -0.451, 22.964], [1.093, 8.17, 16.289], [0.581, -0.449, 20.862], [2.184, 3.386, 22.479], [2.243, 4.244, 20.123], [5.611, 1.892, 20.668], [0.433, -0.45, 22.962], [4.574, 7.528, 20.155], [3.934, 4.8, 22.965], [3.933, 8.68, 24.438], [7.432, -0.45, 22.964], [5.684, 3.384, 22.481], [7.19, 2.742, 19.9], [5.71, 5.838, 20.285], [0.432, 8.68, 24.435], [1.656, 1.204, 17.493], [9.124, 5.184, 15.53], [2.184, 8.634, 22.48], [9.184, 2.135, 24.065], [9.349, 3.194, 19.91], [0.433, 4.8, 22.965], [0.433, 6.239, 24.489], [2.641, 3.836, 18.193], [5.512, 5.13, 18.557], [4.221, 4.818, 16.853], [8.53, 0.128, 13.939], [6.912, 6.52, 16.648], [7.546, 1.438, 17.833], [3.22, 5.462, 12.089], [5.806, 8.71, 15.365], [7.205, 3.778, 16.896], [8.123, 5.265, 16.999], [0.879, 5.429, 17.115], [-0.215, 9.808, 17.94], [2.204, 0.809, 19.762], [9.319, 7.142, 17.214], [6.409, 4.161, 13.417], [8.785, 5.176, 18.841], [5.406, 2.688, 13.925], [1.078, -0.409, 16.715], [5.15, 8.811, 17.949], [4.711, 3.065, 15.567], [3.707, 7.004, 16.323], [9.058, 8.568, 15.155], [9.538, 2.203, 13.641], [4.379, 8.626, 16.371], [7.705, 0.057, 16.127], [1.44, 1.34, 13.26], [3.981, 4.96, 20.931]]}, "notes_on_the_results": {"known_limit": "Where our DFT code holds a lanthanide's 4f shell in the core, it uses pslibrary's PAW files with an added f projector. That projector was set by agreement with VASP, so a repeat in VASP isn't wholly independent. "}, "run_times": ["melt and quench of 2 cells with the learned potential PET-MAD, 64 runs (170 atoms): 2,472 to 7,018 s each on 4 vCPUs (AMD EPYC, Intel Xeon).", "r²SCAN relaxation in our DFT code, 126 runs (170 atoms): 130 to 1,284 s each on 16 vCPUs (AMD EPYC, Intel Xeon).", "HSE06 single point in our DFT code, 4 runs (170 atoms): 498 to 1,972 s each on 16 vCPUs (AMD EPYC, Intel Xeon)."]}